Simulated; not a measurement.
{"formula": "Ba2CuAu3As4", "space_group": "P-4m2", "property": "optical response and colour of a metal", "method": {"name": "r²SCAN", "program": "dft", "known_error": "In our tests on 21 metals, its reflectance near 633 nm missed the measured one by 4 percentage points in the median, but by 19 to 28 in copper, TiN and AuAl₂, and in an earlier test by 38 in VN."}, "notes": ["The spectrum is that of independent particles, without local fields or spin–orbit coupling. The free electrons' damping isn't calculated, but taken as 0.1 eV. The transitions between bands are smeared by 0.1 eV, and their lifetimes, which would smooth peaks and dips, are left out.", "A reflectance is a flat surface's at normal incidence, and the colour is that of its mirror reflection in daylight. They and ε are means over polarisations. The film is free-standing and has that mean ε, and the sunlight is AM1.5G. The sphere is far smaller than the wavelength, and a value for a range is a mean over photon energy. The dip is the lowest clear local minimum from 390 to 750 nm, and its place is only rough.", "r²SCAN puts the filled d bands of Au too high, so any transitions from them begin too low, in a true metal by some tenths of an eV.", "The lowest plasmon is taken as the first energy at which ε₁ rises through zero with an ε₂ under 2, or under 5 if that zero is sharp. The strongest peak of energy loss can lie far higher. Over 8 eV ε₁ often grazes zero, so the plasmon can be many eV wide, and another zero could have counted. Its energy hasn't been tested against measurement."], "values": {"unscreened_plasma_energy_of_free_electrons_eV": 3.89, "least_unscreened_plasma_energy_over_polarisations_eV": 2.14, "polarisation_of_plasmon_and_onset": "across c", "lowest_plasmon_eV": 12.08, "interband_onset_eV": null, "reflectance_percent": {"450 nm": 43, "550 nm": 42, "633 nm": 41, "650 nm": 39}, "permittivity_at_633_nm": {"ε1": 5.6, "ε2": 12}, "dip_in_reflectance": {"wavelength_nm": 700, "reflectance_percent": 37}, "interband_ε2": {"0.5 eV": 43, "0.75 eV": 26, "1 eV": 22, "1.25 eV": 12, "1.5 eV": 8.2, "2 eV": 12, "3 eV": 11, "5 eV": 8.2}, "colour_CIELAB": {"L*": 70, "a*": 1, "b*": 0, "C*": 1}, "sunlight_absorbed_by_an_opaque_piece_percent": 51, "daylight_through_a_10_nm_film_percent": 36, "width_of_hyperbolic_range_eV": 0.0, "absorption_of_a_small_sphere_in_water_um2_per_um3": {"400 to 700 nm": 16, "700 to 1350 nm": 10}, "mean_interband_ε2_from_800_to_2500_nm": 20}, "structure": {"cell": {"a": 4.659, "c": 10.391}, "sites": [["Ba", "2g", 0, 0.5, 0.2468], ["Cu", "1a", 0, 0, 0], ["Au", "1b", 0.5, 0.5, 0], ["Au", "2g", 0, 0.5, 0.6221], ["As", "1c", 0.5, 0.5, 0.5], ["As", "1d", 0, 0, 0.5], ["As", "2g", 0, 0.5, 0.8761]], "relaxed_in": "r²SCAN", "starting_structure": "a calculated one from the Alexandria database"}, "ground_state": {"method": "r²SCAN", "program": "dft", "energy_above_hull_meV_per_atom": 77, "magnetic_order": "none"}, "notes_on_the_results": {"notes": ["The free electrons' plasma energy is 3.89 eV (4.5 across c and 2.1 along c). The plasmon is given for light polarised across c, where the crystal conducts best. That polarisation's ε₁ first rises through zero at 1.63 eV, but with an ε₂ of 10 that is too damped to count as a plasmon. The lowest zero that is sharp, or has little loss, is the plasmon at 12.08 eV.", "Up to 8 eV, the mean ε₂ of the transitions between bands has a local peak of 13 at 2.8 eV. For light polarised across c, the ε₂ of the transitions between bands is already over 1 at 0.3 eV, the lowest energy that is looked at, so no onset is given. A clear window, in which it stays under 1 just above the plasmon, is looked for only where the plasmon lies under 5 eV.", "At 633 nm, depending on the polarisation, it reflects 43% across c and 37% along c, a contrast of 5 points by the unrounded values.", "Between 0.5 and 5 eV, a small sphere of it in water absorbs with its most prominent peak at 1.36 eV, where its cross-section for each volume is 16 μm² per μm³ and ε is −1.1 + 5.8i for the polarisation that absorbs most. By 5 eV that cross-section has risen further, to 53. The sphere's plasmon needs ε₁ near −3.5 and a small ε₂.", "From 4.51 eV to 5.29 eV, ε₁ is negative for one polarisation and positive for another, and that is the widest of several such stretches. But to count as hyperbolic it has to be larger in size than ε₂ in both, and no such range is 0.05 eV wide. Within that stretch it comes nearest at 5.16 eV, where ε is −0.56 + 7.2i across c and 0.87 + 10i along c."]}, "run_times": {"this_property": ["r²SCAN single point with independent-particle optics (10 atoms, 294 k-points, 147-point k-mesh for the optics, 154 bands, k·p interpolation between the k-points): 97 s on 4 vCPUs (AMD EPYC)."]}}